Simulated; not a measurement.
{"film": "amorphous Ga–Zn oxide (Ga:Zn = 1:2)", "defect": "one H in an oxygen vacancy", "method": "Plane-wave PAW DFT in VASP 6.6.1, with the potentials In_d, Ga_d_GW, Zn, O and H, at 450 eV, in a periodic amorphous cell of about 72 metal atoms, made self-consistent at the one k-point (¼, ¼, ¼). Each run begins with a rough one in PBEsol, which in a charged cell gives a BRMIX warning, as it starts from neutral atoms. Every run is a single point at a structure that r²SCAN relaxed in our DFT code, in a cell that a learned potential had quenched. A defect's structure is a minimum from a search about one site. It needn't be the lowest there, nor its charge the stable one. The cell has one defect for about 100 O, and a uniform background cancels any charge. Its O are matched to the perfect film's by the least movement, which also names any vacant site, and a distance from the defect is from the nearest of that site and its H. r²SCAN and LAK are meta-GGAs, and HSE06 is a screened hybrid. A quadrupole coupling, as NMR sees it, is C_Q = eQV_zz/h, where V_zz is the largest principal value in size of the electric field gradient at the nucleus, with the atoms at rest and no spin. η is that tensor's asymmetry, from 0 to 1, and near 1 the sign of C_Q means little. Q is 2.85783 for ²H, −25.58 for ¹⁷O, 772 for ¹¹⁵In, 107 for ⁷¹Ga and 122 for ⁶⁷Zn, in mb (Pyykkö, Mol. Phys. 116, 1328, 2018), the last good to 8%. The cores are frozen, so their polarisation is left out. The atoms described are any H, any hydroxyl's O, the nearest metal to any H on metal and, where electrons are trapped, the nearby metal or pair of metals whose spheres gain most s electrons in r²SCAN. Beside an H, those must also match the metals that hold the electrons in our DFT code. If that leaves no O or no metal, the most changed one is added, which is that within 4 Å whose 1s level the defect moves most, up or down. In, Ga and Zn count as bonded to O within 2.65, 2.35 and 2.5 Å, and to H within 2.45, 2.2 and 2.25, and H to O within 1.3.", "film's_making": "The film is modelled by 7 cubic, periodic and stoichiometric cells of 156 atoms, with no surface and no hydrogen of their own. A learned potential cooled each from a melt, at 30 K/ps from 1,900 to 700 K, at no pressure. Most compositions were cooled more slowly, but those like this one then tend to crystallise. 1 more of this film's cells was dropped for beginning to crystallise. r²SCAN relaxed the cells to zero pressure, though a cube keeps a shear stress of about 1 GPa, and aged them: it put a vacancy (neutral, and +2) or a proton at each O, or a hydride beside each metal atom, relaxed, undid that and relaxed again, and kept any form that was over 0.04 eV lower with no O–O or metal–metal bond. A wider search can still find lower ones. A sputtered or ALD film isn't made so, and its structure may differ.", "known_errors": "Against PySCF's r²SCAN with all electrons in 11 small molecules, the gradients at In, Ga and Zn were on average 10 to 12% too small with the usual potentials, and 2 to 4% with semicore ones, which free the next s and p shells. With either they were about 4% too small at O, and 3% too large at H. In four cells of amorphous InGaZnO₄, semicore potentials raised In's by 10%, Ga's by 9% and Zn's by 4%. No value here is corrected for that. In five defects' cells with the usual potentials, a cutoff of 600 eV or four k-points moved an element's in r²SCAN by under 1% on average. No larger cell was tried, and no second code has repeated a film.", "lab_check": "Against seven measured couplings of Zn, Ga and O in crystalline oxides and hydroxides, r²SCAN's median miss was 20%, which misses our bar of 15%, LAK's 20% and HSE06's 18%. r²SCAN's were 20 to 26% too small at three Ga, 43% at the one Zn, and up to 17% too large at three O. With semicore potentials, which we tried afterwards, its median miss was 18%. We found none at In or H, or in a film.", "series": "Quadrupole couplings: single H atoms in oxygen vacancies in amorphous Ga–Zn oxide (Ga:Zn = 1:2)", "cell": {"name": "cell 1, site 154", "atoms_with_no_defect": "Ga24 Zn48 O84", "side_Å": 12.56, "film's_density_g/cm³": 5.14}, "charge": "−1", "hydrogen_is": "H on metal", "metals_about_the_vacant_site_in_the_perfect_film": "Ga2Zn", "atoms_within_4_Å_of_the_defect_or_described_below,_by_their_numbers_in_this_cell,_xyz_in_Å": "the vacant site: 0.41 0.13 0.34; H 155: 0.00 0.00 0.00; Zn 34: 1.40 -0.98 -0.17; Ga 20: -1.16 0.50 1.11; O 89: 3.02 0.09 0.17; O 81: -2.70 -0.04 0.24; O 107: -0.96 -0.42 2.67; O 142: -1.06 2.33 1.25; O 146: 1.35 -2.48 1.02; Zn 50: -0.36 -2.27 1.98; O 127: 1.79 0.61 3.07; O 141: 2.29 -1.12 -1.92; Ga 14: 3.16 0.94 1.81; O 76: 2.48 2.54 0.88; Ga 13: -2.62 -1.87 -0.32; Zn 31: 0.68 3.37 1.11; O 126: -1.56 -2.47 -1.67; Zn 54: 1.78 0.40 -2.96; Zn 68: 3.20 1.92 -0.83; O 79: -1.39 2.39 -2.25; Zn 28: -1.69 3.12 -0.49; Zn 69: -0.59 -1.67 -3.13; O 119: -2.14 -2.76 1.22; O 122: 1.95 2.24 -2.32; O 92: 0.13 -0.04 -3.94; Zn 29: 0.14 0.08 4.31; Zn 55: 5.32 0.30 2.52", "about_this_form": ["Its H is bonded as at charge +1, and metals nearby trap the two further electrons. Except in Ga-rich films with no In, such forms nearly always lie over their site's form at +1 in HSE06, even with the Fermi level at the conduction edge."], "nuclei": [{"nucleus": "²H of atom 155", "is": "an H on metal", "neighbours_(and_how_many_O_each_metal_has)": "Ga at 1.68 Å (3 O), Zn at 1.71 Å (3 O); nearest O at 2.71 and 2.84 Å", "C_Q_MHz": {"r²SCAN": 0.08, "LAK": 0.083, "HSE06": 0.083}, "η": {"r²SCAN": 0.13, "LAK": 0.13, "HSE06": 0.13}}, {"nucleus": "¹⁷O of atom 126", "is": "the most changed O within 4 Å", "neighbours_(and_how_many_O_each_metal_has)": "Ga at 1.81 Å (4 O), Zn at 1.93 Å (4 O), Zn at 1.95 Å (4 O)", "from_the_defect_Å": 3.37, "in_the_perfect_film": "Ga at 1.87 Å (4 O), Zn at 1.99 Å (4 O), Zn at 2.12 Å (4 O), Zn at 2.16 Å (4 O)", "moved_from_there_Å": 0.56, "in_the_perfect_film_in_r²SCAN": {"C_Q_MHz": 3.31, "η": 0.62}, "C_Q_MHz": {"r²SCAN": 5.71, "LAK": 5.32, "HSE06": 5.9}, "η": {"r²SCAN": 0.23, "LAK": 0.18, "HSE06": 0.26}}, {"nucleus": "⁷¹Ga of atom 20", "is": "the nearest metal to an H on metal", "neighbours": "O at 1.83, 1.84 and 1.84 Å; H at 1.68 Å; nearest metal Zn at 3.01 Å", "from_the_defect_Å": 1.68, "in_the_perfect_film": "O at 1.84, 1.84, 1.85 and 1.87 Å; nearest metal Zn at 2.99 Å", "moved_from_there_Å": 0.17, "in_the_perfect_film_in_r²SCAN": {"C_Q_MHz": 8.7, "η": 0.82}, "C_Q_MHz": {"r²SCAN": 14.3, "LAK": 14.3, "HSE06": 15.2}, "η": {"r²SCAN": 0.39, "LAK": 0.39, "HSE06": 0.4}}, {"nucleus": "⁷¹Ga of atom 14", "is": "a metal with a share of the trapped electrons", "neighbours": "O at 1.86, 1.89 and 1.97 Å; nearest metal Zn at 2.35 Å", "from_the_defect_Å": 3.22, "in_the_perfect_film": "O at 1.80, 1.86, 1.87 and 1.91 Å; nearest metal Zn at 2.82 Å", "moved_from_there_Å": 1.34, "s_electrons_gained_in_r²SCAN": 0.13, "in_the_perfect_film_in_r²SCAN": {"C_Q_MHz": 17.9, "η": 0.51}, "C_Q_MHz": {"r²SCAN": 25.2, "LAK": 25.9, "HSE06": 26.3}, "η": {"r²SCAN": 0.65, "LAK": 0.71, "HSE06": 0.68}}, {"nucleus": "⁶⁷Zn of atom 55", "is": "a metal with a share of the trapped electrons", "neighbours": "O at 1.98, 2.00 and 2.07 Å; nearest metal Ga at 2.35 Å", "from_the_defect_Å": 5.37, "in_the_perfect_film": "O at 1.87, 1.97, 2.00 and 2.05 Å; nearest metal Ga at 2.65 Å", "moved_from_there_Å": 0.66, "s_electrons_gained_in_r²SCAN": 0.09, "in_the_perfect_film_in_r²SCAN": {"C_Q_MHz": -22.7, "η": 0.23}, "C_Q_MHz": {"r²SCAN": -18.9, "LAK": -19.7, "HSE06": -20.5}, "η": {"r²SCAN": 0.99, "LAK": 0.96, "HSE06": 0.92}}], "other_atoms_within_4_Å": {"columns": "the atom (and its neighbours), its distance from the defect in Å, C_Q in MHz in the perfect film in r²SCAN, the same here in r²SCAN, LAK and HSE06, and η here in r²SCAN", "rows": ["Zn 34 (3 O and 1 H, was 4 O) 1.56 -12.2 -18.3 -18.5 -19.1 0.23", "O 89 (GaZn3) 2.61 2.06 1.33 1.27 1.43 0.56", "O 81 (Ga3) 2.71 4.77 4.96 4.60 5.21 0.54", "O 107 (GaZn3) 2.76 -2.71 -2.92 -2.78 -3.08 0.86", "O 142 (GaZn3) 2.80 1.96 -2.02 -1.89 -2.18 0.65", "O 146 (Zn4) 2.85 3.82 -2.01 -1.89 -2.08 0.45", "Zn 50 (4 O) 3.00 16.1 14.8 14.9 15.2 0.30", "O 127 (Ga2Zn) 3.09 -4.53 4.28 3.95 4.51 0.43", "O 141 (GaZn3) 3.19 1.46 3.12 2.99 3.20 0.63", "O 76 (GaZn3) 3.22 1.79 2.99 2.73 3.07 0.45", "Ga 13 (4 O) 3.24 16.3 23.5 23.6 24.5 0.14", "Zn 31 (4 O) 3.34 -23.3 -18.2 -18.4 -19.0 0.51", "Zn 54 (4 O) 3.47 14.6 14.0 14.3 14.3 0.82", "Zn 68 (4 O) 3.51 35.8 22.4 22.7 -23.3 1.00", "O 79 (Zn4) 3.56 5.05 4.56 4.17 4.75 0.09", "Zn 28 (4 O) 3.58 18.3 18.8 19.1 19.2 0.56", "Zn 69 (4 O) 3.59 -12.3 18.8 19.0 19.4 0.93", "O 119 (GaZn2) 3.70 4.88 5.07 4.72 5.24 0.16", "O 122 (Zn4) 3.73 -2.19 -1.89 -1.71 -2.00 0.23", "O 92 (Zn4) 3.94 2.02 -2.24 -2.19 -2.27 0.86", "Zn 29 (5 O) 3.98 -14.6 16.4 17.0 16.5 0.34"]}, "run_times": ["r²SCAN ground state, with core levels and field gradients, in VASP, 2 runs (156 atoms): 456 to 458 s each on 16 vCPUs (AMD EPYC, Intel Xeon).", "LAK ground state, with core levels and field gradients, in VASP (156 atoms): 676 s on 16 vCPUs (Intel Xeon).", "HSE06 ground state, with core levels and field gradients, in VASP (156 atoms): 2,966 s on 16 vCPUs (AMD EPYC)."]}